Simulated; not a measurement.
{"material": "YAu on AlGaN₂(0001)", "family": "contacts to nitride semiconductors", "design": {"semiconductor": "AlGaN2", "face": "(0001)", "contact": "YAu"}, "name": "YAu on AlGaN₂(0001)", "semiconductor": "AlGaN2", "semiconductor_face": "(0001)", "contact": "YAu", "contact_structure": "relaxed from COD 1510318", "contact_space_group": "Pm-3m", "spin": "none, so any magnetic order is left out", "terminating_element": null, "segregated_element": null, "method": "Periodic cells of alternating semiconductor and contact, each with two interfaces and its own orientation of the contact, which takes the strain. The learned potential PET-MAD chose each cell's endings and arrangement. Our DFT code then relaxed all but the semiconductor's middle in r²SCAN (PAW, 480 eV). A barrier joins r²SCAN's Fermi level to the bulk's HSE06 band edges through the electrostatic potential in that middle, with spin–orbit coupling in the valence edge. It is the named face's, and the interface energy is the mean of that face's and the opposite one's. The interface energy is against the bulk semiconductor and the strained contact, whose strain energy is the learned potential's, at the chemical potentials given, which are in the middle of any range that is left free, and against the pure element for any added atoms. That with no reservoir has each cell at the potentials that favour it least, of those that the two crystals allow with the difference between the two mixed elements held as given. A relaxation has settled once its forces are under 0.12 eV/Å and the next step promises under 0.03 eV, or once they are under 0.35 eV/Å and two steps have gained under 0.03 eV.", "check_against_measurements": {"summary": "This method failed its comparison with measurements on such contacts. Against published electron barriers of 13 contacts on GaN and AlN, it was 1.16 eV off (root mean square), though studies of n-type and p-type layers differ by more than that among themselves. Within one study, the difference between two contacts was 1.00 eV off, which is worse than the 0.42 eV of predicting none. AlGaN₂, BN, most compounds and interface energies are unchecked. That comparison came before the search was made to favour stoichiometric faces, and a rerun of most of its cases was still worse than predicting none. The calculated gaps of GaN and AlN are 3.15 and 5.61 eV, against a measured 3.43 (Liu et al., MRS Proceedings) and 6.02 (Physical Review B 82, 075208, 2010). So these values are this method's, and aren't known to be a real contact's.", "properties": {}}, "notes": ["across this face the ordered alloy is a stack of pure planes, and each face is tried with only three of its four endings, so which parent compound's layer the contact meets, and a surplus of up to a plane, needn't be a preference", "on this polar face the barrier is rough, as the potential's slope in the semiconductor's middle is followed in a straight line to the face", "every interface is clean and at 0 K; the search lets the outer 3 to 4 Å of each crystal mix, which for a reactive metal can take up most or all of the contact, as that may be only 11 Å thick", "the search is short and can miss the lowest arrangement, and the barriers have no image lowering or band bending", "the k-mesh is shifted to leave out the zone's centre, so states at a band's very edge aren't sampled; a negative barrier means that the Fermi level lies in the band, and its size is rough", "VASP supplied the band edges' small steps from the k-mesh to the true extrema, and the spin–orbit shift", "the two mixed elements' chemical potentials differ as the energies of formation of AlN and GaN do, or as nearly as the contact allows", "in choosing the cells, any more or less N than a stoichiometric face has was priced at whichever end of the semiconductor's range of chemical potentials favours it least", "AlGaN₂ is an ordered crystal, which stands for the alloy with equal parts", "the search could add or remove outer atoms, so the element that meets the contact needn't be the one that usually ends this face"], "caution": "Some of these results are doubtful; see the notes after them.", "electron_barrier_eV": 2.21, "hole_barrier_eV": 1.97, "hse06_band_gap_eV": 4.18, "interface_energy_J_per_m2": 0.04, "interface_energy_with_no_reservoir_J_per_m2": 0.51, "values_are": "means over the cells", "cells_without_a_result": 0, "barrier_standard_error_eV": 0.27, "barrier_standard_error_is": "from these cells' scatter", "chemical_potentials_against_the_elements_eV": {"Al": -2.6, "Ga": -0.65, "N": -0.65, "Y": -0.94, "Au": -0.94}, "cells": [{"contact_face": "(111)", "contact_strains_percent": [-5.2, -5.2], "area_angstrom2": 60.0, "formula": "Al28Au15Ga33N65Y18", "electron_barrier_eV": 2.48, "hole_barrier_eV": 1.7, "interface_energy_J_per_m2": -0.12, "rough_electron_barrier_at_the_opposite_face_eV": 1.25, "k_mesh": [4, 4, 1], "largest_force_eV_per_angstrom": 0.114, "relaxation_settled": true, "thickest_mixed_layer_angstrom": 1.5, "contact_atoms": 33, "contact_atoms_over_3.6_angstrom_from_the_semiconductors": 18, "structure_from_the_learned_potential": {"lattice_angstrom": [[-1.573, 8.172, 0.0], [-6.291, -5.448, 0.0], [1.365, 3.258, 36.321]], "species": ["Y", "Y", "Y", "Au", "Au", "Au", "N", "Y", "Y", "Y", "Y", "N", "N", "N", "N", "N", "N", "N", "Ga", "Ga", "Ga", "Ga", "Ga", "Ga", "Ga", "N", "N", "N", "N", "N", "N", "N", "Al", "Al", "Al", "Al", "Al", "Al", "Al", "N", "N", "N", "N", "N", "N", "N", "Ga", "Ga", "Ga", "Ga", "Ga", "Ga", "Ga", "N", "N", "N", "N", "N", "N", "N", "Al", "Al", "Al", "Al", "Al", "Al", "Al", "N", "N", "N", "N", "N", "N", "N", "Ga", "Ga", "Ga", "Ga", "Ga", "Ga", "Ga", "N", "N", "N", "N", "N", "N", "N", "Al", "Al", "Al", "Al", "Al", "Al", "Al", "N", "N", "N", "N", "N", "N", "N", "Ga", "Ga", "Ga", "Ga", "Ga", "Ga", "Ga", "Al", "Al", "N", "N", "N", "N", "N", "N", "Al", "Al", "N", "Al", "Al", "Al", "Ga", "N", "Ga", "N", "N", "N", "Ga", "N", "Ga", "N", "N", "Ga", "Y", "Y", "N", "Y", "Y", "Au", "Au", "Au", "Y", "Au", "Au", "Au", "Y", "Y", "Y", "Au", "Au", "Au", "Y", "Y", "Y", "Au", "Au", "Au"], "cartesian_positions_angstrom": [[-6.196, 1.687, -15.508], [-1.734, 2.073, -15.592], [-3.605, -2.634, -15.252], [-1.097, -0.574, -14.384], [-3.858, 0.526, -14.273], [-6.251, -1.27, -14.36], [-5.252, 4.556, -13.308], [-5.775, -3.838, -12.57], [-3.705, 3.142, -12.548], [-3.283, -1.542, -12.185], [-1.235, 6.108, -12.229], [-3.122, 5.471, -10.816], [-7.793, 2.728, -10.68], [-4.758, -2.697, -10.606], [-1.598, 2.678, -10.645], [-4.661, 2.729, -10.546], [-3.175, -0.076, -10.464], [-6.354, 0.032, -10.468], [-4.737, 4.547, -9.879], [-1.511, -0.859, -9.863], [-3.118, 1.743, -9.856], [-6.34, -3.614, -9.804], [-1.607, 4.445, -9.85], [-6.232, 1.875, -9.827], [-4.812, -0.888, -9.789], [-4.712, 4.557, -7.941], [-1.544, -0.915, -7.929], [-6.294, -3.636, -7.891], [-1.594, 4.526, -7.916], [-3.138, 1.806, -7.902], [-6.28, 1.833, -7.896], [-4.738, -0.914, -7.869], [-3.144, -0.008, -7.321], [-6.307, 0.006, -7.309], [-4.701, 2.728, -7.316], [-4.715, -2.724, -7.3], [-3.144, 5.449, -7.314], [-1.586, 2.717, -7.294], [-7.852, 2.72, -7.294], [-4.717, -2.73, -5.431], [-6.299, 0.003, -5.435], [-3.143, -0.004, -5.442], [-4.714, 2.729, -5.44], [-0.002, 0.0, -5.428], [-1.572, 2.726, -5.426], [-3.148, 5.45, -5.441], [-6.291, -3.631, -4.745], [-1.576, 4.543, -4.747], [-4.72, -0.907, -4.755], [-6.288, 1.819, -4.75], [-1.575, -0.908, -4.748], [-3.146, 1.812, -4.752], [-4.716, 4.54, -4.747], [-6.291, -3.632, -2.798], [-1.573, 4.54, -2.798], [-4.718, -0.908, -2.798], [-6.291, 1.816, -2.798], [-1.573, -0.908, -2.798], [-3.145, 1.816, -2.798], [-4.718, 4.54, -2.798], [-4.718, -2.724, -2.226], [-6.291, 0.0, -2.226], [-3.145, 0.0, -2.226], [-4.718, 2.724, -2.226], [0.0, 0.0, -2.226], [-1.573, 2.724, -2.226], [-3.145, 5.448, -2.226], [-4.718, -2.724, -0.334], [-6.291, 0.0, -0.334], [-3.145, 0.0, -0.334], [-4.718, 2.724, -0.334], [0.0, 0.0, -0.334], [-1.573, 2.724, -0.334], [-3.145, 5.448, -0.334], [-6.291, -3.632, 0.334], [-1.573, 4.54, 0.334], [-4.718, -0.908, 0.334], [-6.291, 1.816, 0.334], [-1.573, -0.908, 0.334], [-3.145, 1.816, 0.334], [-4.718, 4.54, 0.334], [-6.291, -3.632, 2.3], [-1.573, 4.54, 2.3], [-4.718, -0.908, 2.3], [-6.291, 1.816, 2.3], [-1.573, -0.908, 2.3], [-3.145, 1.816, 2.3], [-4.718, 4.54, 2.3], [-4.718, -2.724, 2.872], [-6.291, 0.0, 2.872], [-3.145, 0.0, 2.872], [-4.718, 2.724, 2.872], [0.0, 0.0, 2.872], [-1.573, 2.724, 2.872], [-3.145, 5.448, 2.872], [-4.724, -2.716, 4.766], [-6.285, 0.002, 4.77], [-3.148, 0.002, 4.767], [-4.724, 2.718, 4.769], [0.003, 0.002, 4.764], [-1.573, 2.719, 4.768], [-3.144, 5.45, 4.771], [-6.288, -3.633, 5.432], [-1.565, 4.535, 5.415], [-4.712, -0.904, 5.441], [-6.299, 1.815, 5.437], [-1.572, -0.895, 5.426], [-3.148, 1.815, 5.434], [-4.727, 4.537, 5.408], [-6.286, -0.007, 7.965], [-4.714, -2.729, 7.961], [-6.286, -3.632, 7.398], [-3.151, 1.817, 7.398], [-6.308, 1.805, 7.418], [-1.566, -0.886, 7.383], [-1.556, 4.534, 7.38], [-4.732, 4.534, 7.364], [-3.15, 5.457, 7.869], [-1.574, 2.713, 7.961], [-4.709, -0.904, 7.423], [-4.727, 2.721, 7.949], [-7.876, 2.739, 8.01], [-3.125, 0.01, 8.013], [-1.63, 4.509, 10.411], [-1.521, 2.723, 9.842], [-4.682, 4.536, 10.493], [-3.151, 5.383, 9.712], [-4.815, 2.747, 9.834], [-6.291, -5.365, 9.918], [-4.662, -0.903, 10.525], [-3.13, -0.003, 9.888], [-6.268, -3.552, 10.607], [-4.693, -2.71, 9.894], [-6.295, -0.008, 9.946], [-6.339, 1.851, 10.548], [-3.223, 1.909, 11.023], [-1.542, -1.073, 11.045], [-6.337, -3.114, 12.549], [-4.273, -3.403, 13.438], [-6.531, -0.896, 13.284], [-7.001, 2.009, 13.095], [-3.682, -0.483, 13.107], [-3.039, 4.301, 12.871], [-1.371, 1.319, 14.056], [-4.324, 2.069, 14.355], [-2.951, 6.63, 14.855], [-6.036, -2.642, 15.88], [-2.72, 3.978, 16.048], [-6.709, 2.453, 16.046], [-3.987, -0.594, 16.094], [-6.55, -0.139, 17.602], [-5.15, 4.739, 17.587], [-2.084, 1.284, 17.22], [-4.672, 1.997, 18.738], [-2.758, 6.812, 18.287], [-6.219, -3.039, 18.778], [-2.486, 3.936, 19.061], [-7.218, 2.781, 20.416], [-4.04, -0.884, 19.17]]}, "structure_relaxed_in_r2scan": {"lattice_angstrom": [[-1.573, 8.172, 0.0], [-6.291, -5.448, 0.0], [1.348, 3.298, 36.273]], "species": ["Y", "Y", "Y", "Au", "Au", "Au", "N", "Y", "Y", "Y", "Y", "N", "N", "N", "N", "N", "N", "N", "Ga", "Ga", "Ga", "Ga", "Ga", "Ga", "Ga", "N", "N", "N", "N", "N", "N", "N", "Al", "Al", "Al", "Al", "Al", "Al", "Al", "N", "N", "N", "N", "N", "N", "N", "Ga", "Ga", "Ga", "Ga", "Ga", "Ga", "Ga", "N", "N", "N", "N", "N", "N", "N", "Al", "Al", "Al", "Al", "Al", "Al", "Al", "N", "N", "N", "N", "N", "N", "N", "Ga", "Ga", "Ga", "Ga", "Ga", "Ga", "Ga", "N", "N", "N", "N", "N", "N", "N", "Al", "Al", "Al", "Al", "Al", "Al", "Al", "N", "N", "N", "N", "N", "N", "N", "Ga", "Ga", "Ga", "Ga", "Ga", "Ga", "Ga", "Al", "Al", "N", "N", "N", "N", "N", "N", "Al", "Al", "N", "Al", "Al", "Al", "Ga", "N", "Ga", "N", "N", "N", "Ga", "N", "Ga", "N", "N", "Ga", "Y", "Y", "N", "Y", "Y", "Au", "Au", "Au", "Y", "Au", "Au", "Au", "Y", "Y", "Y", "Au", "Au", "Au", "Y", "Y", "Y", "Au", "Au", "Au"], "cartesian_positions_angstrom": [[-6.156, 1.722, -15.481], [-1.722, 2.058, -15.561], [-3.576, -2.669, -15.232], [-1.082, -0.564, -14.319], [-3.849, 0.514, -14.247], [-6.165, -1.326, -14.362], [-5.261, 4.505, -13.288], [-5.789, -3.893, -12.57], [-3.745, 3.071, -12.599], [-3.292, -1.562, -12.187], [-1.18, 5.929, -12.354], [-3.125, 5.468, -10.77], [-7.801, 2.763, -10.622], [-4.749, -2.697, -10.58], [-1.588, 2.696, -10.598], [-4.663, 2.722, -10.534], [-3.169, -0.08, -10.451], [-6.35, 0.027, -10.477], [-4.727, 4.541, -9.897], [-1.5, -0.867, -9.882], [-3.11, 1.748, -9.871], [-6.334, -3.602, -9.799], [-1.609, 4.464, -9.852], [-6.248, 1.868, -9.86], [-4.808, -0.885, -9.798], [-4.714, 4.558, -7.928], [-1.547, -0.916, -7.915], [-6.294, -3.63, -7.87], [-1.595, 4.536, -7.897], [-3.14, 1.808, -7.89], [-6.282, 1.833, -7.889], [-4.741, -0.911, -7.858], [-3.143, -0.006, -7.333], [-6.307, 0.012, -7.315], [-4.704, 2.728, -7.327], [-4.716, -2.722, -7.305], [-3.149, 5.453, -7.315], [-1.587, 2.721, -7.301], [-7.853, 2.721, -7.305], [-4.715, -2.728, -5.42], [-6.298, 0.004, -5.424], [-3.142, -0.004, -5.434], [-4.715, 2.729, -5.431], [-0.001, 0.001, -5.42], [-1.572, 2.727, -5.417], [-3.148, 5.45, -5.427], [-6.291, -3.631, -4.752], [-1.576, 4.543, -4.752], [-4.719, -0.906, -4.761], [-6.288, 1.82, -4.756], [-1.574, -0.907, -4.753], [-3.146, 1.812, -4.758], [-4.716, 4.539, -4.751], [-6.291, -3.632, -2.798], [-1.573, 4.54, -2.798], [-4.718, -0.908, -2.798], [-6.291, 1.816, -2.798], [-1.573, -0.908, -2.798], [-3.145, 1.816, -2.798], [-4.718, 4.54, -2.798], [-4.718, -2.724, -2.226], [-6.291, 0.0, -2.226], [-3.145, 0.0, -2.226], [-4.718, 2.724, -2.226], [0.0, 0.0, -2.226], [-1.573, 2.724, -2.226], [-3.145, 5.448, -2.226], [-4.718, -2.724, -0.334], [-6.291, 0.0, -0.334], [-3.145, 0.0, -0.334], [-4.718, 2.724, -0.334], [0.0, 0.0, -0.334], [-1.573, 2.724, -0.334], [-3.145, 5.448, -0.334], [-6.291, -3.632, 0.334], [-1.573, 4.54, 0.334], [-4.718, -0.908, 0.334], [-6.291, 1.816, 0.334], [-1.573, -0.908, 0.334], [-3.145, 1.816, 0.334], [-4.718, 4.54, 0.334], [-6.291, -3.632, 2.3], [-1.573, 4.54, 2.3], [-4.718, -0.908, 2.3], [-6.291, 1.816, 2.3], [-1.573, -0.908, 2.3], [-3.145, 1.816, 2.3], [-4.718, 4.54, 2.3], [-4.718, -2.724, 2.872], [-6.291, 0.0, 2.872], [-3.145, 0.0, 2.872], [-4.718, 2.724, 2.872], [0.0, 0.0, 2.872], [-1.573, 2.724, 2.872], [-3.145, 5.448, 2.872], [-4.723, -2.718, 4.76], [-6.284, -0.002, 4.761], [-3.149, -0.0, 4.758], [-4.724, 2.716, 4.762], [0.006, 0.002, 4.758], [-1.574, 2.717, 4.76], [-3.143, 5.45, 4.763], [-6.289, -3.634, 5.434], [-1.563, 4.535, 5.416], [-4.713, -0.906, 5.443], [-6.299, 1.809, 5.44], [-1.572, -0.894, 5.424], [-3.148, 1.812, 5.434], [-4.726, 4.536, 5.411], [-6.287, -0.015, 7.977], [-4.711, -2.729, 7.97], [-6.285, -3.633, 7.391], [-3.152, 1.815, 7.39], [-6.308, 1.798, 7.409], [-1.572, -0.89, 7.373], [-1.558, 4.534, 7.37], [-4.732, 4.533, 7.358], [-3.15, 5.452, 7.877], [-1.575, 2.715, 7.957], [-4.71, -0.908, 7.412], [-4.732, 2.719, 7.954], [-7.875, 2.733, 8.003], [-3.132, 0.005, 8.021], [-1.633, 4.503, 10.433], [-1.529, 2.721, 9.825], [-4.69, 4.528, 10.525], [-3.153, 5.373, 9.708], [-4.822, 2.74, 9.823], [-6.288, -5.379, 9.893], [-4.665, -0.915, 10.573], [-3.134, -0.01, 9.893], [-6.27, -3.565, 10.588], [-4.691, -2.709, 9.88], [-6.292, -0.025, 9.933], [-6.343, 1.833, 10.564], [-3.222, 1.904, 11.009], [-1.529, -1.085, 11.031], [-6.373, -3.168, 12.538], [-4.299, -3.376, 13.411], [-6.542, -0.899, 13.234], [-6.987, 2.006, 13.087], [-3.67, -0.47, 13.089], [-3.049, 4.299, 12.892], [-1.365, 1.324, 14.076], [-4.308, 2.078, 14.318], [-2.944, 6.64, 14.882], [-6.013, -2.63, 15.881], [-2.726, 3.972, 16.038], [-6.674, 2.498, 16.032], [-3.963, -0.578, 16.078], [-6.532, -0.115, 17.6], [-5.139, 4.756, 17.604], [-2.108, 1.298, 17.269], [-4.713, 2.025, 18.762], [-2.74, 6.804, 18.282], [-6.198, -3.034, 18.784], [-2.49, 3.938, 19.032], [-7.228, 2.802, 20.556], [-4.024, -0.853, 19.145]]}}, {"contact_face": "(111)", "contact_strains_percent": [-5.2, -5.2], "area_angstrom2": 60.0, "formula": "Al28Au18Ga34N63Y19", "electron_barrier_eV": 1.95, "hole_barrier_eV": 2.24, "interface_energy_J_per_m2": 0.21, "rough_electron_barrier_at_the_opposite_face_eV": 0.84, "k_mesh": [4, 4, 1], "largest_force_eV_per_angstrom": 0.059, "relaxation_settled": true, "thickest_mixed_layer_angstrom": 2.9, "contact_atoms": 37, "contact_atoms_over_3.6_angstrom_from_the_semiconductors": 22, "structure_from_the_learned_potential": {"lattice_angstrom": [[-1.573, 8.172, 0.0], [-6.291, -5.448, 0.0], [0.994, 0.713, 37.493]], "species": ["Au", "Au", "Au", "Au", "Au", "Au", "Y", "Y", "Y", "Y", "N", "N", "N", "N", "N", "N", "N", "Ga", "Ga", "Ga", "Ga", "Ga", "Ga", "Ga", "N", "N", "N", "N", "N", "N", "N", "Al", "Al", "Al", "Al", "Al", "Al", "Al", "N", "N", "N", "N", "N", "N", "N", "Ga", "Ga", "Ga", "Ga", "Ga", "Ga", "Ga", "N", "N", "N", "N", "N", "N", "N", "Al", "Al", "Al", "Al", "Al", "Al", "Al", "N", "N", "N", "N", "N", "N", "N", "Ga", "Ga", "Ga", "Ga", "Ga", "Ga", "Ga", "N", "N", "N", "N", "N", "N", "N", "Al", "Al", "Al", "Al", "Al", "Al", "Al", "N", "N", "N", "N", "N", "N", "N", "Ga", "Ga", "Ga", "Ga", "Ga", "Ga", "Ga", "Al", "N", "N", "N", "N", "N", "N", "N", "Al", "Al", "Al", "Al", "Al", "Al", "Ga", "N", "N", "Ga", "N", "N", "N", "Ga", "N", "N", "Ga", "Ga", "Y", "Y", "Y", "Au", "Ga", "Au", "Au", "Y", "Y", "Y", "Au", "Au", "Au", "Y", "Y", "Y", "Au", "Au", "Au", "Y", "Y", "Y", "Au", "Au", "Au", "Y", "Y", "Y"], "cartesian_positions_angstrom": [[-3.146, 1.798, -15.607], [-4.731, -2.745, -14.538], [-1.579, 6.346, -14.037], [-0.772, 1.032, -14.192], [-4.99, 0.105, -14.236], [-3.709, 4.246, -14.236], [-3.154, 1.81, -12.536], [-6.498, -1.493, -12.27], [-6.471, 3.288, -12.274], [-2.746, -1.796, -12.287], [-4.721, -2.726, -10.809], [-1.629, 2.75, -10.662], [-4.715, 2.662, -10.662], [-3.098, 0.032, -10.665], [-6.32, -0.09, -10.507], [-7.774, 2.741, -10.501], [-3.208, 5.517, -10.509], [-6.332, -3.605, -9.875], [-4.672, -0.889, -9.877], [-4.723, 4.492, -9.879], [-1.497, -0.831, -9.822], [-6.263, 1.71, -9.821], [-1.68, 4.568, -9.822], [-3.146, 1.815, -9.766], [-6.295, -3.608, -7.938], [-4.694, -0.917, -7.94], [-4.736, 4.524, -7.94], [-1.565, -0.888, -7.894], [-6.276, 1.798, -7.893], [-1.594, 4.536, -7.894], [-3.145, 1.816, -7.874], [-4.718, -2.724, -7.322], [-6.277, -5.439, -7.314], [-3.161, 5.455, -7.314], [-6.289, -0.018, -7.314], [-1.567, 2.734, -7.288], [-3.139, -0.01, -7.288], [-4.729, 2.724, -7.289], [-4.719, -2.723, -5.45], [-6.29, -0.006, -5.443], [-3.15, -0.0, -5.428], [-4.718, 2.728, -5.428], [0.004, 0.006, -5.443], [-1.572, 2.722, -5.428], [-3.153, 5.451, -5.443], [-6.287, -3.631, -4.746], [-1.577, 4.543, -4.75], [-4.721, -0.911, -4.746], [-6.292, 1.813, -4.75], [-1.57, -0.905, -4.75], [-3.146, 1.817, -4.743], [-4.721, 4.545, -4.746], [-6.291, -3.632, -2.798], [-1.573, 4.54, -2.798], [-4.718, -0.908, -2.798], [-6.291, 1.816, -2.798], [-1.573, -0.908, -2.798], [-3.145, 1.816, -2.798], [-4.718, 4.54, -2.798], [-4.718, -2.724, -2.226], [-6.291, 0.0, -2.226], [-3.145, 0.0, -2.226], [-4.718, 2.724, -2.226], [0.0, 0.0, -2.226], [-1.573, 2.724, -2.226], [-3.145, 5.448, -2.226], [-4.718, -2.724, -0.334], [-6.291, 0.0, -0.334], [-3.145, 0.0, -0.334], [-4.718, 2.724, -0.334], [0.0, 0.0, -0.334], [-1.573, 2.724, -0.334], [-3.145, 5.448, -0.334], [-6.291, -3.632, 0.334], [-1.573, 4.54, 0.334], [-4.718, -0.908, 0.334], [-6.291, 1.816, 0.334], [-1.573, -0.908, 0.334], [-3.145, 1.816, 0.334], [-4.718, 4.54, 0.334], [-6.291, -3.632, 2.3], [-1.573, 4.54, 2.3], [-4.718, -0.908, 2.3], [-6.291, 1.816, 2.3], [-1.573, -0.908, 2.3], [-3.145, 1.816, 2.3], [-4.718, 4.54, 2.3], [-4.718, -2.724, 2.872], [-6.291, 0.0, 2.872], [-3.145, 0.0, 2.872], [-4.718, 2.724, 2.872], [0.0, 0.0, 2.872], [-1.573, 2.724, 2.872], [-3.145, 5.448, 2.872], [-4.729, -2.716, 4.766], [-6.286, 0.003, 4.796], [-3.154, -0.0, 4.766], [-4.717, 2.716, 4.792], [0.005, 0.002, 4.792], [-1.574, 2.717, 4.76], [-3.145, 5.454, 4.766], [-6.293, -3.619, 5.427], [-1.579, 4.527, 5.402], [-4.707, -0.911, 5.444], [-6.291, 1.817, 5.417], [-1.588, -0.9, 5.412], [-3.129, 1.804, 5.431], [-4.727, 4.551, 5.39], [-0.099, 0.046, 7.925], [-4.72, 4.556, 7.339], [-1.586, 4.518, 7.361], [-3.109, 1.802, 7.398], [-4.712, -0.928, 7.426], [-6.288, 1.823, 7.54], [-1.607, -0.887, 7.377], [-6.297, -3.618, 7.399], [-3.151, 5.461, 7.874], [-4.599, 2.787, 7.901], [-4.71, -2.751, 7.994], [-6.309, -0.107, 7.939], [-1.565, 2.729, 8.017], [-3.166, 0.009, 8.054], [-6.233, 1.858, 9.669], [-3.178, 5.435, 9.72], [-4.718, -2.876, 9.872], [-1.648, -1.001, 10.56], [-4.633, 2.758, 9.822], [-1.475, 2.793, 9.907], [-6.362, 0.019, 9.869], [-6.282, -3.669, 10.658], [-3.13, 0.018, 9.94], [-1.62, 8.138, 9.906], [-4.681, 4.533, 10.549], [-1.662, 4.611, 10.579], [-4.756, -1.017, 11.048], [-3.06, 1.9, 11.164], [-7.147, 1.746, 12.403], [-3.357, 5.494, 12.739], [-4.317, -1.928, 13.935], [-4.754, 0.678, 13.653], [-6.057, -3.792, 13.285], [-7.281, -1.295, 13.972], [-4.71, 3.523, 14.477], [-1.924, -0.112, 14.415], [-7.04, 1.766, 15.42], [-2.431, 2.412, 15.98], [-3.36, -2.125, 16.302], [-4.696, 0.452, 16.78], [-5.888, -3.544, 16.65], [-2.293, 5.214, 17.042], [-1.64, -0.136, 17.501], [-4.803, 3.39, 17.572], [-6.324, -1.143, 18.725], [-6.931, 1.934, 19.088], [-2.298, 2.303, 19.03], [-3.55, -2.128, 19.258], [-4.366, 0.647, 20.171], [-5.885, -3.666, 20.307], [-2.521, 5.163, 20.181], [-1.478, -0.372, 21.774], [-4.977, 3.353, 21.784], [-6.306, -0.906, 21.794]]}, "structure_relaxed_in_r2scan": {"lattice_angstrom": [[-1.573, 8.172, 0.0], [-6.291, -5.448, 0.0], [0.812, 0.77, 37.547]], "species": ["Au", "Au", "Au", "Au", "Au", "Au", "Y", "Y", "Y", "Y", "N", "N", "N", "N", "N", "N", "N", "Ga", "Ga", "Ga", "Ga", "Ga", "Ga", "Ga", "N", "N", "N", "N", "N", "N", "N", "Al", "Al", "Al", "Al", "Al", "Al", "Al", "N", "N", "N", "N", "N", "N", "N", "Ga", "Ga", "Ga", "Ga", "Ga", "Ga", "Ga", "N", "N", "N", "N", "N", "N", "N", "Al", "Al", "Al", "Al", "Al", "Al", "Al", "N", "N", "N", "N", "N", "N", "N", "Ga", "Ga", "Ga", "Ga", "Ga", "Ga", "Ga", "N", "N", "N", "N", "N", "N", "N", "Al", "Al", "Al", "Al", "Al", "Al", "Al", "N", "N", "N", "N", "N", "N", "N", "Ga", "Ga", "Ga", "Ga", "Ga", "Ga", "Ga", "Al", "N", "N", "N", "N", "N", "N", "N", "Al", "Al", "Al", "Al", "Al", "Al", "Ga", "N", "N", "Ga", "N", "N", "N", "Ga", "N", "N", "Ga", "Ga", "Y", "Y", "Y", "Au", "Ga", "Au", "Au", "Y", "Y", "Y", "Au", "Au", "Au", "Y", "Y", "Y", "Au", "Au", "Au", "Y", "Y", "Y", "Au", "Au", "Au", "Y", "Y", "Y"], "cartesian_positions_angstrom": [[-3.16, 1.817, -15.654], [-4.716, -2.719, -14.442], [-1.57, 6.366, -14.061], [-0.791, 1.044, -14.193], [-4.987, 0.133, -14.259], [-3.666, 4.25, -14.231], [-3.141, 1.829, -12.569], [-6.55, -1.371, -12.343], [-6.521, 3.222, -12.314], [-2.599, -1.783, -12.346], [-4.721, -2.728, -10.716], [-1.628, 2.758, -10.636], [-4.72, 2.663, -10.638], [-3.091, 0.029, -10.637], [-6.317, -0.085, -10.472], [-7.78, 2.742, -10.47], [-3.201, 5.516, -10.476], [-6.323, -3.588, -9.896], [-4.667, -0.909, -9.901], [-4.739, 4.5, -9.901], [-1.507, -0.829, -9.815], [-6.259, 1.718, -9.822], [-1.672, 4.558, -9.822], [-3.147, 1.815, -9.788], [-6.297, -3.608, -7.917], [-4.694, -0.916, -7.92], [-4.735, 4.524, -7.921], [-1.567, -0.888, -7.868], [-6.276, 1.8, -7.872], [-1.594, 4.536, -7.871], [-3.146, 1.816, -7.872], [-4.718, -2.724, -7.333], [-6.277, -5.435, -7.325], [-3.164, 5.452, -7.324], [-6.286, -0.019, -7.326], [-1.568, 2.73, -7.299], [-3.144, -0.008, -7.299], [-4.726, 2.726, -7.301], [-4.718, -2.724, -5.437], [-6.29, -0.008, -5.431], [-3.148, 0.001, -5.417], [-4.716, 2.726, -5.418], [0.006, 0.004, -5.43], [-1.573, 2.721, -5.417], [-3.152, 5.45, -5.43], [-6.287, -3.632, -4.755], [-1.577, 4.542, -4.759], [-4.72, -0.912, -4.754], [-6.291, 1.811, -4.759], [-1.569, -0.906, -4.759], [-3.146, 1.816, -4.75], [-4.721, 4.543, -4.754], [-6.291, -3.632, -2.798], [-1.573, 4.54, -2.798], [-4.718, -0.908, -2.798], [-6.291, 1.816, -2.798], [-1.573, -0.908, -2.798], [-3.145, 1.816, -2.798], [-4.718, 4.54, -2.798], [-4.718, -2.724, -2.226], [-6.291, 0.0, -2.226], [-3.145, 0.0, -2.226], [-4.718, 2.724, -2.226], [0.0, 0.0, -2.226], [-1.573, 2.724, -2.226], [-3.145, 5.448, -2.226], [-4.718, -2.724, -0.334], [-6.291, 0.0, -0.334], [-3.145, 0.0, -0.334], [-4.718, 2.724, -0.334], [0.0, 0.0, -0.334], [-1.573, 2.724, -0.334], [-3.145, 5.448, -0.334], [-6.291, -3.632, 0.334], [-1.573, 4.54, 0.334], [-4.718, -0.908, 0.334], [-6.291, 1.816, 0.334], [-1.573, -0.908, 0.334], [-3.145, 1.816, 0.334], [-4.718, 4.54, 0.334], [-6.291, -3.632, 2.3], [-1.573, 4.54, 2.3], [-4.718, -0.908, 2.3], [-6.291, 1.816, 2.3], [-1.573, -0.908, 2.3], [-3.145, 1.816, 2.3], [-4.718, 4.54, 2.3], [-4.718, -2.724, 2.872], [-6.291, 0.0, 2.872], [-3.145, 0.0, 2.872], [-4.718, 2.724, 2.872], [0.0, 0.0, 2.872], [-1.573, 2.724, 2.872], [-3.145, 5.448, 2.872], [-4.731, -2.722, 4.758], [-6.283, 0.005, 4.77], [-3.146, -0.003, 4.759], [-4.716, 2.714, 4.765], [0.007, 0.0, 4.768], [-1.567, 2.714, 4.753], [-3.142, 5.455, 4.758], [-6.293, -3.634, 5.45], [-1.569, 4.527, 5.408], [-4.709, -0.912, 5.445], [-6.29, 1.818, 5.442], [-1.574, -0.896, 5.433], [-3.132, 1.808, 5.436], [-4.727, 4.544, 5.397], [-0.024, 0.001, 7.993], [-4.726, 4.552, 7.33], [-1.575, 4.522, 7.348], [-3.121, 1.811, 7.385], [-4.711, -0.922, 7.406], [-6.279, 1.82, 7.434], [-1.576, -0.89, 7.389], [-6.297, -3.644, 7.415], [-3.149, 5.447, 7.88], [-4.656, 2.762, 7.91], [-4.715, -2.749, 7.996], [-6.304, -0.045, 7.933], [-1.565, 2.73, 8.023], [-3.155, 0.01, 8.04], [-6.14, 1.822, 10.098], [-3.17, 5.429, 9.712], [-4.722, -2.877, 9.864], [-1.672, -1.005, 10.549], [-4.602, 2.785, 9.783], [-1.475, 2.799, 9.908], [-6.362, -0.001, 9.808], [-6.288, -3.669, 10.658], [-3.146, 0.022, 9.914], [-1.575, 8.111, 9.97], [-4.677, 4.55, 10.569], [-1.656, 4.635, 10.6], [-4.795, -1.009, 11.022], [-3.078, 1.892, 11.14], [-7.457, 1.845, 12.611], [-3.62, 5.613, 12.748], [-4.48, -1.831, 13.96], [-4.953, 0.752, 13.584], [-6.242, -3.655, 13.315], [-7.486, -1.186, 13.96], [-4.88, 3.561, 14.464], [-2.088, -0.013, 14.512], [-7.172, 1.912, 15.563], [-2.582, 2.537, 15.979], [-3.51, -2.07, 16.302], [-4.815, 0.533, 16.806], [-6.07, -3.47, 16.72], [-2.454, 5.318, 17.078], [-1.806, -0.046, 17.544], [-4.973, 3.445, 17.552], [-6.459, -1.044, 18.746], [-7.075, 2.018, 19.157], [-2.477, 2.418, 19.059], [-3.707, -2.056, 19.26], [-4.498, 0.74, 20.238], [-6.077, -3.576, 20.382], [-2.679, 5.259, 20.256], [-1.688, -0.291, 21.799], [-5.154, 3.456, 21.84], [-6.458, -0.857, 21.807]]}}], "notes_on_the_results": {"notes": ["in all of its cells the two crystals have mixed, so the interface isn't abrupt: the barrier there is that of the mixed layer found, and not of the contact's own crystal and face, and the interface energy includes the heat of that reaction, as far as this thin cell and short search let it go", "the search could add or remove atoms at the chemical potentials given, as if from a reservoir, and the interface energy includes what that gained; had the two crystals been their only source, with pure elements left over or the alloy's proportions shifted, the same cells would give 0.51 J/m², or less if those elements reacted in turn"]}, "run_times": ["structure search with the learned potential PET-MAD, 2 runs (159 to 162 atoms): 905 to 1,074 s each on 16 vCPUs (AMD EPYC).", "r²SCAN relaxation in our DFT code, 2 runs (159 to 162 atoms): 197 to 344 s each on 16 vCPUs (AMD EPYC).", "r²SCAN single point in our DFT code (159 atoms): 682 s on 16 vCPUs (AMD EPYC).", "r²SCAN single point in our DFT code (162 atoms): 240 s on 16 vCPUs (AMD EPYC)."]}